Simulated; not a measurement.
{"formula": "AgGaSiS4", "space_group": "I-4", "property": "point defect", "of": {"defect": "Ag on Ga's site"}, "method": {"name": "HSE06 supercell at one k-point, with the atoms held where r²SCAN left them after a search in PBEsol, and corrected for its size", "program": "VASP 6.6.1, with our DFT code for the band gap and the permittivities, and pydefect 0.10.1 for the correction", "known_error": "This sort of defect wasn't checked systematically, but donors' levels deeper than 0.1 eV were 0.3 eV from measured ones on average, and anion vacancies' 0.5 eV; it binds localised holes less deeply than our study in r²SCAN, by up to 2 eV in the widest gaps."}, "notes": ["Charges from +4 to −4 were calculated, in a supercell of 56 atoms whose images lie 11.5 Å apart. There, at one mean-value k-point, away from Γ, VASP relaxed 31 defect structures with PBEsol, and then, with r²SCAN, the best at each charge that the defect held. A relaxation stops, often at its first step in the second functional, once it is predicted to gain under 4 meV more in the first or 8 meV in the second, and that gain is counted. One that runs out of steps may have up to 50 meV left. The size correction (after Kumagai and Oba) uses a static permittivity of 8.1 to 8.2 by axis.", "Where Ag has a partly filled d or f shell, its levels are less sure, since its structures and spins come from semilocal functionals, and a hybrid too can misplace such a shell.", "Each charge's spin was chosen at a k-point that splits degenerate levels, and in PBEsol unless another came close there, so a higher one may be the true one. Only the nearest neighbours are listed, so longer bonds may be left out.", "The remaining notes are on the crystal's structure and ground state.", "r²SCAN puts Cu's and Ag's filled d levels too high, so such a compound's gap is typically 0.6 to 1.1 eV too narrow, and can close."], "caution": "Some of these results are doubtful; see the notes after them.", "values": {"host_band_gap_eV": 3.56, "stable_charges": [1, 0, -1, -2], "transition_levels": [{"charges": "+1/0", "above_valence_band_eV": 0.21, "below_conduction_band_eV": 3.34}, {"charges": "0/-1", "above_valence_band_eV": 0.8, "below_conduction_band_eV": 2.76}, {"charges": "-1/-2", "above_valence_band_eV": 1.46, "below_conduction_band_eV": 2.1}]}, "structure": {"cell": {"a": 5.735, "c": 9.425}, "sites": [["Ag", "2a", 0, 0, 0], ["Ga", "2b", 0, 0, 0.5], ["Si", "2c", 0, 0.5, 0.25], ["S", "8g", 0.2093, 0.253, 0.3617]], "relaxed_in": "r²SCAN", "starting_structure": "a calculated one from the Alexandria database"}, "ground_state": {"method": "r²SCAN", "program": "our DFT code", "energy_above_hull_meV_per_atom": 0, "magnetic_order": "none"}, "notes_on_the_results": {"notes": ["VASP then ran HSE06 on seven of the defect's structures and on the perfect cell, with the atoms held. Those are the states that were stable in r²SCAN or might become so, with any other spin that lay lowest in PBEsol but that neither of the two could hold, and the hybrid hasn't tested any other charge. The valence-band top is the perfect cell's highest level, moved by r²SCAN's step from its k-point to the true top, and the gap of 3.6 eV is HSE06's by our DFT code.", "As the Fermi level rises through the gap, the defect's charge goes from +1 to 0, then −1, then −2. (+1/0) lies 0.21 eV above the valence-band top and 3.34 eV below the conduction-band bottom. (0/−1) lies 0.80 eV above the valence-band top and 2.76 eV below the conduction-band bottom. (−1/−2) lies 1.46 eV above the valence-band top and 2.10 eV below the conduction-band bottom.", "Counting from the valence-band top, the study from r²SCAN's energies, in the same gap, has (+1/−1) unsettled at 0.51 eV; (−1/−2) at 1.62 eV. That study's energy at a charge of −1 isn't plain r²SCAN's, whose self-interaction tends to spread a carrier. The trapped hole's energy is taken from its orbital, as calculated in the same structure without that carrier. Not all of that study's levels are settled.", "At a charge of −2, it has 4 S at 2.49 Å, where Ga had 4 S at 2.29 Å. At a charge of −1, with one unpaired electron and 60% of the atoms' spin on one Ag and two S, it has 4 S at 2.45 to 2.48 Å, where Ga had 4 S at 2.29 Å. At a charge of 0, with two unpaired electrons and 60% of the atoms' spin on one Ag and three S, it has 4 S at 2.42 to 2.49 Å, where Ga had 4 S at 2.29 Å. At a charge of +1, with one unpaired electron and 59% of the atoms' spin on one S and one Ag, it has 3 S at 2.35 to 2.51 Å, where Ga had 4 S at 2.29 Å (of which 1 S is now 3.14 Å away), and lies 0.9 Å off the site, and one S atom has moved 1.2 Å off its site, and two S have formed a bond of 2.03 Å.", "With self-interaction taken out, the study in r²SCAN traps a hole 1.62 eV from the valence-band top, at a charge of −1. Methods can differ by half an eV or more on such a carrier, even on one structure.", "HSE06 often makes so wide a gap too narrow, by a few tenths of an eV or, in the widest, by over 2 eV, so levels may lie further from one edge or both than is given, and one just inside the true gap may be missed."]}, "run_times": {"this_property": ["Our DFT code, r²SCAN single point (7 atoms, 4×4×4 k-mesh): 6 s on 4 vCPUs (AMD EPYC).", "Our DFT code, HSE06 single point with band energies (7 atoms, 4×4×4 k-mesh, bands at 3 k-points): 27 s on 16 vCPUs (AMD EPYC).", "Our DFT code, r²SCAN single point with band energies (7 atoms, 5×5×5 k-mesh, bands at 4 k-points): 7 s on 4 vCPUs (AMD EPYC).", "Our DFT code, r²SCAN DFPT Γ-point phonons, permittivity and Born charges with their ground state (7 atoms, 4×4×4 k-mesh, further k-points of its own for the field's response): 15 s on 16 vCPUs (AMD EPYC).", "pydefect, finite-size charge corrections, 48 runs: 2 to 3 s each on 4 vCPUs (Intel Xeon), summing to 1.7 min.", "Its runs, timed or not, include those on the perfect crystal, and the semilocal search for the defect's structures."]}}